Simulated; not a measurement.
{"formula": "Ca2RuGaN", "space_group": "P4/mmm", "property": "optical response and colour of a metal", "method": {"name": "r²SCAN", "program": "dft", "known_error": "In our tests on 21 metals, its reflectance near 633 nm missed the measured one by 4 percentage points in the median, but by 19 to 28 in copper, TiN and AuAl₂, and in an earlier test by 38 in VN."}, "notes": ["The spectrum is that of independent particles, without local fields or spin–orbit coupling. The free electrons' damping isn't calculated, but taken as 0.1 eV. The transitions between bands are smeared by 0.1 eV, and their lifetimes, which would smooth peaks and dips, are left out.", "A reflectance is a flat surface's at normal incidence, and the colour is that of its mirror reflection in daylight. They and ε are means over polarisations. The film is free-standing and has that mean ε, and the sunlight is AM1.5G. The sphere is far smaller than the wavelength, and a value for a range is a mean over photon energy.", "The lowest plasmon is taken as the first energy at which ε₁ rises through zero with an ε₂ under 2, or under 5 if that zero is sharp. The strongest peak of energy loss can lie far higher. Over 8 eV ε₁ often grazes zero, so the plasmon can be many eV wide, and another zero could have counted. Its energy hasn't been tested against measurement."], "structure": {"cell": {"a": 4.951, "c": 3.799}, "sites": [["Ca", "2e", 0, 0.5, 0.5], ["Ru", "1a", 0, 0, 0], ["Ga", "1c", 0.5, 0.5, 0], ["N", "1b", 0, 0, 0.5]], "relaxed_in": "r²SCAN", "starting_structure": "a calculated one from the Alexandria database"}, "values": {"unscreened_plasma_energy_of_free_electrons_eV": 4.63, "least_unscreened_plasma_energy_over_polarisations_eV": 4.11, "polarisation_of_plasmon_and_onset": "across c", "lowest_plasmon_eV": 9.18, "interband_onset_eV": null, "reflectance_percent": {"450 nm": 67, "550 nm": 68, "633 nm": 65, "650 nm": 65}, "permittivity_at_633_nm": {"ε1": -11, "ε2": 16}, "interband_ε2": {"0.5 eV": 38, "0.75 eV": 64, "1 eV": 36, "1.25 eV": 32, "1.5 eV": 25, "2 eV": 15, "3 eV": 4.5, "5 eV": 4.8}, "plasmonic_quality_−ε1/ε2_at_633_nm": 0.7, "colour_CIELAB": {"L*": 86, "a*": -1, "b*": 0, "C*": 2}, "sunlight_absorbed_by_an_opaque_piece_percent": 33, "daylight_through_a_10_nm_film_percent": 29, "width_of_hyperbolic_range_eV": 0.06, "absorption_of_a_small_sphere_in_water_um2_per_um3": {"400 to 700 nm": 24, "700 to 1350 nm": 5.1}, "mean_interband_ε2_from_800_to_2500_nm": 40}, "ground_state": {"method": "r²SCAN", "program": "dft", "energy_above_hull_meV_per_atom": 105, "magnetic_order": "none"}, "notes_on_the_results": {"notes": ["The free electrons' plasma energy is 4.63 eV (4.9 across c and 4.1 along c). The plasmon is given for light polarised across c, where the crystal conducts best. That polarisation's ε₁ first rises through zero at 0.95 eV, but with an ε₂ of 14 that is too damped to count as a plasmon. The lowest zero that is sharp, or has little loss, is the plasmon at 9.18 eV.", "Up to 8 eV, the mean ε₂ of the transitions between bands has local peaks of 64 at 0.7 eV, 5.4 at 5.2 eV and 4.6 at 6.7 eV. For light polarised across c, the ε₂ of the transitions between bands is already over 1 at 0.3 eV, the lowest energy that is looked at, so no onset is given. A clear window, in which it stays under 1 just above the plasmon, is looked for only where the plasmon lies under 5 eV.", "At 633 nm, by axis, ε is −4.8 + 16i across c and −24 + 16i along c. Depending on the polarisation, it reflects 57% across c and 81% along c, a contrast of 24 points.", "Between 0.5 and 5 eV, a small sphere of it in water absorbs with its most prominent peak at 3.35 eV, where its cross-section for each volume is 100 μm² per μm³ and ε is −2.5 + 3.2i for the polarisation that absorbs most. The sphere's plasmon needs ε₁ near −3.5 and a small ε₂.", "From 0.42 eV to 0.48 eV the crystal is hyperbolic: ε₁ is negative for one polarisation and positive for another, and in both larger in size than ε₂. The loss matters least at 0.44 eV, where ε is −99 + 45i across c and 70 + 66i along c. Its lower end is set by the positive ε₁, and just beyond it ε is 53 + 56i along c. Its upper end is set by the positive ε₁, and just beyond it ε is 85 + 88i along c."]}, "run_times": {"this_property": ["r²SCAN single point with independent-particle optics (5 atoms, 576 k-points, 288-point k-mesh for the optics, 72 bands, k·p interpolation between the k-points): 34 s on 4 vCPUs (AMD EPYC)."]}}